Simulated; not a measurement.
{"formula": "Al2SbAs", "space_group": "P-4m2", "property": "Seebeck coefficient against doping and temperature", "of": {"carriers": "electrons"}, "method": {"name": "Boltzmann equation at a constant relaxation time, on r²SCAN's bands with spin–orbit coupling and without rVV10", "program": "The DFT code and BoltzTraP2 26.3.1", "known_error": "In our tests on 18 doped crystals with gaps under 1 eV in r²SCAN, it missed 76 measured coefficients by 24 μV/K in the median, and nine in ten by under 100."}, "notes": ["BoltzTraP2 interpolated the bands from 190 k-points that symmetry leaves distinct, and misses further points near the edges by about 1 meV.", "Each mass is that of one parabolic band with as many electrons and the same conductivity or Seebeck coefficient.", "The values without an axis are for grains of all orientations side by side.", "While one sign of carrier conducts, the coefficient depends on how the relaxation time changes with energy, and not on its length. The second set of values has scattering in proportion to the density of states, which in doped crystals missed measurements by more, nearly always falling short, and sometimes had the wrong sign.", "Doping only moves the Fermi level in the static crystal's bands, which is crude at 10²¹ per cm³. Phonon drag and polarons are left out, and whether the crystal can be so doped or so heated isn't calculated.", "The remaining notes are on the crystal's structure and ground state.", "Without spin–orbit coupling, a narrow gap in r²SCAN+rVV10 of a compound of Sb, Te, Hg or Tl can be too wide as well as too narrow.", "With spin–orbit coupling a gap in r²SCAN+rVV10 is usually too narrow, so it needn't be nearer the real one than the gap without."], "caution": "Some of these results are doubtful; see the notes after them.", "values": {"net_doping_per_cm3": [1e+18, 1e+19, 1e+20, 1e+21], "seebeck_coefficient_microvolt_per_K": {"300 K": [-292, -123, -55, null], "600 K": [-401, -218, -108, null], "900 K": [-480, -300, -162, null]}, "seebeck_coefficient_with_scattering_by_density_of_states_microvolt_per_K": {"300 K": [-233, -74, -5, null], "600 K": [-323, -138, -21, null], "900 K": [-381, -193, -49, null]}, "seebeck_coefficient_by_axis_microvolt_per_K": {"a": {"300 K": [-294, -126, -53, null], "600 K": [-403, -219, -105, null], "900 K": [-479, -298, -158, null]}, "c": {"300 K": [-286, -118, -62, null], "600 K": [-398, -216, -117, null], "900 K": [-483, -304, -171, null]}}, "conductivity_over_relaxation_time_1e18_per_ohm_m_s": {"300 K": [0.13, 1.2, 8.5, null], "600 K": [0.11, 1.0, 8.2, null], "900 K": [0.096, 0.92, 7.8, null]}, "conductivity_over_relaxation_time_by_axis_1e18_per_ohm_m_s": {"a": {"300 K": [0.14, 1.3, 9.4, null], "600 K": [0.12, 1.1, 9.0, null], "900 K": [0.11, 1.0, 8.5, null]}, "c": {"300 K": [0.11, 0.93, 6.6, null], "600 K": [0.088, 0.82, 6.6, null], "900 K": [0.077, 0.74, 6.4, null]}}, "undoped_seebeck_coefficient_microvolt_per_K": {"600 K": -243, "900 K": -152}, "undoped_seebeck_coefficient_with_scattering_by_density_of_states_microvolt_per_K": {"600 K": -597, "900 K": -427}, "undoped_seebeck_coefficient_by_axis_microvolt_per_K": {"a": {"600 K": -245, "900 K": -155}, "c": {"600 K": -238, "900 K": -144}}, "undoped_conductivity_over_relaxation_time_1e18_per_ohm_m_s": {"600 K": 0.00036, "900 K": 0.014}, "undoped_conductivity_over_relaxation_time_by_axis_1e18_per_ohm_m_s": {"a": {"600 K": 0.0004, "900 K": 0.016}, "c": {"600 K": 0.00029, "900 K": 0.012}}, "undoped_carriers_of_each_sign_per_cm3": {"600 K": 2200000000000000.0, "900 K": 9.7e+16}, "fermi_level_above_the_conduction_band_bottom_eV": {"300 K": [-0.02, 0.07, 0.26, null], "600 K": [-0.1, 0.03, 0.24, null], "900 K": [-0.22, -0.03, 0.21, null]}, "conductivity_mass_in_electron_masses": {"300 K": [0.22, 0.24, 0.33, null], "600 K": [0.26, 0.27, 0.34, null], "900 K": [0.3, 0.31, 0.36, null]}, "seebeck_mass_in_electron_masses": {"300 K": [0.21, 0.22, 0.4, null], "600 K": [0.24, 0.26, 0.42, null], "900 K": [0.32, 0.34, 0.49, null]}, "highest_power_factor_over_relaxation_time_1e10_W_per_m_K2_s": {"300 K": 4.7, "600 K": 19, "900 K": 44}, "doping_at_that_power_factor_per_cm3": {"300 K": 5e+20, "600 K": 5e+20, "900 K": 6e+20}, "seebeck_coefficient_at_that_power_factor_microvolt_per_K": {"300 K": -38, "600 K": -73, "900 K": -106}, "with_a_coefficient_of_at_least_100_microvolt_per_K": {"highest_power_factor_over_relaxation_time_1e10_W_per_m_K2_s": {"300 K": 1.8, "600 K": 10}, "doping_at_that_power_factor_per_cm3": {"300 K": 9e+18, "600 K": 1e+20}, "seebeck_coefficient_at_that_power_factor_microvolt_per_K": {"300 K": -130, "600 K": -100}}, "gap_of_these_bands_eV": 0.9}, "structure": {"cell": {"a": 4.177, "c": 5.92}, "sites": [["Al", "2g", 0, 0.5, 0.2692], ["Sb", "1a", 0, 0, 0], ["As", "1c", 0.5, 0.5, 0.5]], "relaxed_in": "r²SCAN+rVV10", "starting_structure": "an ordered model of a disordered alloy, made by putting other elements into a structure from the Materials Project or the Crystallography Open Database and relaxing it with the learned potential PET-OMat"}, "ground_state": {"method": "r²SCAN+rVV10", "program": "dft", "energy_above_hull_meV_per_atom": 37, "magnetic_order": "none"}, "notes_on_the_results": {"notes": ["The bands have a gap of 0.90 eV, against a gap of 1.08 eV without spin–orbit coupling.", "Within 0.3 eV of their bottom, the conduction bands have minima at Γ (one valley) and at M (one valley, 0.21 eV higher). Valleys with a barrier of under 15 meV between them count as one.", "The undoped values hang on the gap, and the coefficient above all on the assumption that electrons and holes have the same relaxation time. At 600 and 900 K they hold only for a perfect crystal, since a real one's defects can outnumber so few carriers. At 300 K the gap is too wide for the sums to give them.", "A null Seebeck coefficient at one doping is where the Fermi level would lie over 0.5 eV beyond the gap, which wasn't calculated.", "The highest power factor is sought among the dopings of 10¹⁷ to 10²¹ per cm³ that give the coefficient the carriers' own sign, and leave the Fermi level within 0.5 eV of the gap. At 300, 600 and 900 K it is still rising at one of those limits. At 300 and 600 K its coefficient is under 100 μV/K in size, so the carriers' own conduction of heat would leave a poor thermoelectric."]}, "run_times": {"this_property": ["r²SCAN single point, 2 runs (4 atoms): 5 s (96 k-points) and 9 s (392 k-points) on 4 vCPUs (AMD EPYC).", "r²SCAN single point with band energies, 2 runs (4 atoms, 96 k-points): 5 s (bands at 78 k-points) and 5 s (bands at 14 k-points) on 4 vCPUs (AMD EPYC).", "r²SCAN+SOC single point with band energies, 3 runs (4 atoms, 96 k-points): from 9 s (bands at 9 k-points) to 17 s (bands at 59 k-points) on 4 vCPUs (AMD EPYC), summing to 42 s.", "r²SCAN+SOC single point with band energies (4 atoms, 96 k-points, bands at 100 k-points): 11 s on 16 vCPUs (AMD EPYC).", "BoltzTraP2, band interpolation and Boltzmann transport (4 atoms, 14 bands, 190 irreducible k-points): 18 s on 4 vCPUs (AMD EPYC).", "BoltzTraP2, band interpolation and search for valleys (4 atoms, 14 bands, 190 irreducible k-points): 12 s on 4 vCPUs (AMD EPYC).", "Together these used 9.3 vCPU-minutes."]}}